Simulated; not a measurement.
{"formula": "MgV4O10", "space_group": "Amm2", "property": "dielectric response", "method": {"name": "r²SCAN+U (U = 1 eV on V) finite displacements for the vibrations and the Born charges, by forces and Berry phases, and HSE06 perturbation theory for the electronic permittivity, at 0 K, in its magnetic order and averaged over that order's domains", "program": "dft", "known_error": "In our tests of this method on magnetic insulators in which HSE06 gave a value, most of them with a U, the electronic permittivity was typically 5% from the measured one (12 crystals, whose mean errors reached 10%), and the static one typically 7% (15, many measured at room temperature, whose mean errors reached 21%)."}, "notes": ["Perturbation theory here doesn't take r²SCAN with spin, so the electronic permittivity is HSE06's, on the same structure.", "The indices and the reflectance, at normal incidence, hold well below the gap and above the vibrations, and the polarisability is by Clausius and Mossotti's relation. A single permittivity is a mean over directions, and the single index and the reflectance follow from the mean electronic permittivity. The principal indices are listed lowest first, and the birefringence is their spread.", "Tensors have x along a and y in the plane of a and b, and a Born tensor is that of the atom at its site's listed position, with a row for each direction of the field. An element's sites are numbered in the structure's order.", "The listed frequencies are harmonic, at Γ and transverse, with each degenerate set given once. Stability away from Γ wasn't calculated.", "The static permittivity is for a cell that keeps its shape, so it leaves out any part from a piezoelectric strain.", "The remaining notes are on the crystal's structure and ground state.", "r²SCAN+U can choose the wrong magnetic order, or give one to a crystal that really has none.", "A U can give moments to a compound with one d electron that really has none, as it does the metal SrVO₃, and VO₂, whose ions really pair."], "caution": "Some of these results are doubtful; see the notes after them.", "values": {"static_permittivity": 10.7, "electronic_permittivity": 3.61, "ionic_permittivity": 7.08, "refractive_index": 1.9, "principal_refractive_indices": [1.735, 1.953, 2.005], "birefringence": 0.27, "reflectance_below_the_gap": 0.097, "electronic_polarisability_Å3_per_formula_unit": 22.5, "static_permittivity_tensor": [[13.5, 0, 0], [0, 13.8, 0], [0, 0, 4.81]], "electronic_permittivity_tensor": [[4.02, 0, 0], [0, 3.81, 0], [0, 0, 3.01]], "born_charges_e": [{"site": "Mg", "mean": 2.5, "tensor": [[2.8, 0, 0], [0, 1.81, 0], [0, 0, 2.89]]}, {"site": "V1", "mean": 3.56, "tensor": [[3.96, 0, 0.46], [0, 3.74, 0], [0.12, 0, 2.96]]}, {"site": "V2", "mean": 4.54, "tensor": [[5.46, 0, -0.69], [0, 5.76, 0], [-0.04, 0, 2.39]]}, {"site": "O1", "mean": -2.24, "tensor": [[-3.75, 0, 0], [0, -1.38, 0], [0, 0, -1.59]]}, {"site": "O2", "mean": -2.43, "tensor": [[-5.56, 0, 0], [0, -1.09, 0], [0, 0, -0.63]]}, {"site": "O3", "mean": -1.51, "tensor": [[-1.2, 0, -0.8], [0, -0.71, 0], [-0.37, 0, -2.61]]}, {"site": "O4", "mean": -2.26, "tensor": [[-2.38, 0, -0.23], [0, -3.55, 0], [-0.07, 0, -0.86]]}, {"site": "O5", "mean": -2.43, "tensor": [[-2.19, 0, -0.57], [0, -4.46, 0], [-0.39, 0, -0.63]]}, {"site": "O6", "mean": -0.81, "tensor": [[-0.39, 0, 0], [0, -0.46, 0], [-0.03, 0, -1.58]]}], "infrared_active_frequencies_cm-1": [76, 92, 131, 144, 167, 173, 203, 224, 236, 243, 269, 279, 285, 296, 320, 335, 353, 361, 412, 420, 426, 468, 496, 527, 528, 536, 537, 543, 635, 655, 676, 850, 975, 1007, 1084, 1095], "permittivity_that_each_adds": [0.12, 0.04, 0.92, 0.13, 0.0, 0.57, 0.11, 0.06, 0.18, 0.01, 0.64, 0.2, 0.0, 0.41, 0.01, 0.09, 0.03, 0.06, 0.04, 0.31, 0.05, 0.95, 0.06, 0.01, 0.18, 0.27, 0.03, 1.3, 0.05, 0.0, 0.01, 0.12, 0.01, 0.1, 0.0, 0.02], "other_optical_frequencies_cm-1": [78, 131, 233, 272, 538, 674], "highest_polar_longitudinal_frequency_cm-1": 1121}, "structure": {"cell": {"a": 11.167, "b": 3.605, "c": 10.057}, "sites": [["Mg", "2a", 0, 0, 0], ["V", "4c", 0.1509, 0, 0.3076], ["V", "4c", 0.3514, 0, 0.9044], ["O", "2a", 0, 0, 0.4083], ["O", "2b", 0.5, 0, 0.8393], ["O", "4c", 0.1218, 0, 0.1491], ["O", "4c", 0.1735, 0, 0.8719], ["O", "4c", 0.3201, 0, 0.3559], ["O", "4c", 0.3669, 0, 0.0589]], "relaxed_in": "r²SCAN+U (U = 1 eV on V)", "starting_structure": "a calculated one from the Alexandria database"}, "ground_state": {"method": "r²SCAN+U", "program": "dft", "energy_above_hull_meV_per_atom": 67, "magnetic_order": "antiferromagnetic"}, "notes_on_the_results": {"notes": ["Of the 7.08 that the ions add to the mean permittivity, 1.30 comes from the vibration at 543 cm⁻¹ (kinetic energy 81% O and 19% V), 0.95 from that at 468 cm⁻¹ (79% O and 21% V) and 0.92 from that at 131 cm⁻¹ (51% O and 42% V). The lowest vibration that adds 0.1 or more is at 76 cm⁻¹ (50% V and 48% O), and adds 0.12. The polar vibrations' mean frequency, weighted by what each adds and taken over inverse squares, is 224 cm⁻¹.", "The lowest optical vibration's kinetic energy is 50% V and 48% O, and the highest one's 74% O and 25% V.", "Where the gap without exact exchange is narrow or closed, as it is here, HSE06's electronic permittivity can be far off.", "For comparison, the crystal was relaxed again and calculated wholly in PBEsol, with a U of 2.4 eV on V. Its volume there is 0.3% larger. Its gap on the k-mesh is then 0.63 eV. That gives a mean electronic permittivity of 4.13 and a static one of 10.9, with the lowest vibration at 75 cm⁻¹. That relaxation, and any run in PBEsol with phonons or Berry phases, count in this record's times, but not in its values.", "The remaining notes are on the crystal's structure and ground state.", "Another structure of this formula, one from the Materials Project in space group P-1, lies 47 meV per atom below the crystal."]}, "run_times": {"this_property": ["r²SCAN+U finite-difference Γ-point phonons with their ground state (30 atoms, 96 k-points, spin-polarised): 58 min on 16 vCPUs (AMD EPYC).", "r²SCAN+U single point with Berry-phase polarisation, 49 runs (30 atoms, 140 k-points, spin-polarised): 66 s to 2.7 min each on 16 vCPUs, summing to 80 min.", "HSE06 single point (30 atoms, 24 k-points, spin-polarised): 9.1 min on 16 vCPUs (AMD EPYC).", "HSE06 DFPT permittivity and Born charges with their ground state (30 atoms, 24 k-points, further k-points of its own for the field's response, spin-polarised): 15 min on 32 vCPUs (AMD EPYC).", "PBEsol+U single point, 2 runs (30 atoms, 24 k-points, spin-polarised): 30 to 41 s each on 4 vCPUs (AMD EPYC).", "PBEsol+U single point (30 atoms, 96 k-points, spin-polarised): 41 s on 16 vCPUs (AMD EPYC).", "PBEsol+U search for the lowest filling of the orbitals (30 atoms, 8 k-points, spin-polarised, light settings): 17 s on 4 vCPUs (AMD EPYC).", "PBEsol+U relaxation (30 atoms, 48 k-points, spin-polarised, 6 steps): 49 s on 16 vCPUs (AMD EPYC).", "PBEsol+U single point with band energies, 2 runs (30 atoms, 96 k-points, spin-polarised): 44 s (bands at 20 k-points) and 98 s (bands at 124 k-points) on 16 vCPUs (AMD EPYC).", "PBEsol+U DFPT Γ-point phonons, permittivity and Born charges with their ground state (30 atoms, 96 k-points, further k-points of its own for the field's response, spin-polarised): 19 min on 16 vCPUs (AMD EPYC).", "Together these used 53 vCPU-hours."]}}